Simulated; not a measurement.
{"formula": "YSi3N5", "space_group": "P2_12_12_1", "property": "Seebeck coefficient against doping and temperature", "of": {"carriers": "holes"}, "method": {"name": "Boltzmann equation at a constant relaxation time, on HSE06's bands with spin–orbit coupling, as our own script fitted them to its levels and r²SCAN's", "program": "The DFT code and BoltzTraP2 26.3.1", "known_error": "In our only tests with gaps over 1 eV in r²SCAN, on three oxides and TiCoSb, whose gaps reach 2.2 eV, it fell short of all 14 measured coefficients, typically by a third. Our checks add no k-points between the lines that a note describes, so a value can occasionally be off by several times what they show, above all where many bands cross near an edge, as in a supercell."}, "notes": ["Each mass is that of one parabolic band with as many holes and the same conductivity or Seebeck coefficient.", "The values without an axis are for grains of all orientations side by side.", "While one sign of carrier conducts, the coefficient depends on how the relaxation time changes with energy, and not on its length. The second set of values has scattering in proportion to the density of states, which in doped crystals missed measurements by more, nearly always falling short, and sometimes had the wrong sign.", "Doping only moves the Fermi level in the static crystal's bands, which is crude at 10²¹ per cm³. Phonon drag and polarons are left out, and whether the crystal can be so doped or so heated isn't calculated.", "The remaining notes are on the crystal's structure and ground state.", "The gap in r²SCAN is typically 20 to 30% too narrow, by our tests."], "caution": "Some of these results are doubtful; see the notes after them.", "structure": {"cell": {"a": 4.715, "b": 7.74, "c": 11.158}, "sites": [["Y", "4a", 0.0034, 0.0536, 0.3201], ["Si", "4a", 0.0039, 0.7914, 0.5824], ["Si", "4a", 0.0318, 0.6626, 0.8354], ["Si", "4a", 0.0412, 0.9634, 0.0399], ["N", "4a", 0.0782, 0.8431, 0.9163], ["N", "4a", 0.1812, 0.8819, 0.1693], ["N", "4a", 0.183, 0.7045, 0.6994], ["N", "4a", 0.2048, 0.4782, 0.9002], ["N", "4a", 0.2275, 0.1452, 0.9839]], "relaxed_in": "r²SCAN", "starting_structure": "a guess, made by putting other elements into another crystal's structure, and relaxing or resizing it with learned potentials"}, "values": {"net_doping_per_cm3": [1e+18, 1e+19, 1e+20, 1e+21], "seebeck_coefficient_microvolt_per_K": {"300 K": [719, 521, 324, 133], "600 K": [778, 580, 381, 183], "900 K": [809, 610, 412, 213]}, "seebeck_coefficient_with_scattering_by_density_of_states_microvolt_per_K": {"300 K": [685, 486, 288, 97], "600 K": [753, 555, 357, 163], "900 K": [794, 595, 397, 201]}, "seebeck_coefficient_by_axis_microvolt_per_K": {"a": {"300 K": [743, 545, 347, 157], "600 K": [802, 604, 405, 206], "900 K": [830, 631, 433, 233]}, "b": {"300 K": [745, 546, 348, 154], "600 K": [799, 601, 402, 203], "900 K": [830, 632, 433, 234]}, "c": {"300 K": [705, 507, 309, 119], "600 K": [761, 563, 364, 166], "900 K": [789, 590, 392, null]}}, "conductivity_over_relaxation_time_1e18_per_ohm_m_s": {"300 K": [0.0064, 0.064, 0.64, 5.7], "600 K": [0.0046, 0.046, 0.46, 4.1], "900 K": [0.0035, 0.035, 0.35, 3.2]}, "conductivity_over_relaxation_time_by_axis_1e18_per_ohm_m_s": {"a": {"300 K": [0.0018, 0.018, 0.18, 1.8], "600 K": [0.0016, 0.016, 0.15, 1.5], "900 K": [0.0013, 0.013, 0.13, 1.3]}, "b": {"300 K": [0.0052, 0.052, 0.52, 5.3], "600 K": [0.0045, 0.045, 0.45, 4.2], "900 K": [0.0038, 0.038, 0.38, 3.6]}, "c": {"300 K": [0.012, 0.12, 1.2, 10], "600 K": [0.0078, 0.078, 0.77, 6.7], "900 K": [0.0055, 0.055, 0.54, null]}}, "fermi_level_below_the_valence_band_top_eV": {"300 K": [-0.16, -0.1, -0.04, 0.04], "600 K": [-0.38, -0.26, -0.14, 0.0], "900 K": [-0.61, -0.43, -0.25, -0.06]}, "conductivity_mass_in_electron_masses": {"300 K": [4.4, 4.4, 4.4, 4.9], "600 K": [6.1, 6.1, 6.2, 6.8], "900 K": [8.0, 8.0, 8.1, 8.7]}, "seebeck_mass_in_electron_masses": {"300 K": [5.8, 5.8, 5.7, 5.2], "600 K": [4.5, 4.5, 4.5, 4.2], "900 K": [3.8, 3.8, 3.8, 3.6]}, "highest_power_factor_over_relaxation_time_1e10_W_per_m_K2_s": {"300 K": 11, "600 K": 14, "900 K": 15}, "doping_at_that_power_factor_per_cm3": {"300 K": 6e+20, "600 K": 9e+20, "900 K": 1e+21}, "seebeck_coefficient_at_that_power_factor_microvolt_per_K": {"300 K": 173, "600 K": 190, "900 K": 213}, "gap_of_these_bands_eV": 5.14}, "ground_state": {"method": "r²SCAN", "program": "dft", "energy_above_hull_meV_per_atom": 31, "magnetic_order": "none"}, "notes_on_the_results": {"notes": ["The bands are r²SCAN's, corrected by a fit to HSE06's own levels at 38 k-points. Near the edges the fit misses a point that is left out of it by about 6 meV, on average.", "The bands have a gap of 5.14 eV.", "Within 0.3 eV of their top, the valence bands have maxima at Γ (one valley), at the zone-boundary point k = (0.5, 0, 0) (one valley, 0.08 eV lower), at the zone-boundary point k = (0, 0.5, 0) (one valley, in one spin–orbit branch, 0.11 eV lower), at the zone-boundary point k = (0.5, 0.5, 0.5) (one valley, shared by 3 bands of one spin, 0.22 eV lower) and further off at other points. Here k is in the reciprocal axes of the conventional cell. Valleys with a barrier of under 15 meV between them count as one. Where the coupling parts the spins, a valley that is named for a point may lie beside it. Where two bands cross, the interpolation can make the crossing look like a valley.", "The sums count the calculated bands' states within 1.2 eV of the band edges, with BoltzTraP2's limit on the Fermi function's argument (fd._FD_XMAX) set to 60. For the second set, our script finds the mean squared velocity at each energy in bins of 0.005 meV, on up to eight randomly shifted k-meshes.", "BoltzTraP2 interpolated the bands from 284 k-points that symmetry leaves distinct, and misses further points near the edges by about 2 meV. The crystal's lattice planes lie up to 11.2 Å apart, so each k-point near a band edge was put on a line of 12 across the zone, at right angles to those planes. As a check, the sums were repeated with lines of half as many, and with a Fourier series that is smoother from one line to the next, each time with other random shifts. That changes the given tables of Seebeck coefficients and conductivities by 5% or less, with a coefficient's size taken as at least 86 μV/K and at most 500. Any that it changes by over 5%, or doesn't give, is null, as is an axis's coefficient wherever its conductivity is. So is any mass or power factor that rests on one, or itself changes by over 10%, or whose best doping isn't settled.", "The highest power factor is sought among the dopings of 10¹⁷ to 10²¹ per cm³ that give the coefficient the carriers' own sign, and leave the Fermi level within 0.5 eV of the gap. At 900 K it is still rising at one of those limits."]}, "run_times": {"this_property": ["r²SCAN+SOC single point with band energies, 7 runs (36 atoms, 30 k-points): from 28 s (bands at 8 k-points) to 1.8 min (bands at 51 k-points) on 16 vCPUs (AMD EPYC), summing to 6.0 min.", "Gaussian-process model of a hybrid's correction to the bands, 3 runs: 2 s each on 4 vCPUs (AMD EPYC), summing to 6 s.", "HSE06+SOC single point with band energies, 5 runs (36 atoms, 18 k-points, bands at 6 k-points, light settings): 2.6 to 3.8 min each on 32 vCPUs (AMD EPYC), summing to 15 min.", "r²SCAN+SOC single point with band energies, 3 runs (36 atoms, 30 k-points, bands at 56 k-points): 4.3 to 7.4 min each on 16 vCPUs (Intel Xeon), summing to 16 min.", "BoltzTraP2, band interpolation and Boltzmann transport, 3 runs (36 atoms, 52 bands): from 31 s to 41 s (both of those: 284 irreducible k-points) on 4 vCPUs (AMD EPYC), summing to 1.9 min.", "BoltzTraP2, band interpolation and search for valleys (36 atoms, 52 bands, 122 irreducible k-points): 3 s on 4 vCPUs (AMD EPYC).", "Together these used 14 vCPU-hours."]}}